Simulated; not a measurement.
{"formula": "Nb14FeIr", "space_group": "P4/mmm", "property": "electric field gradients and quadrupole couplings", "method": {"name": "r²SCAN", "program": "dft", "known_error": "These runs use the DFT code's usual PAW data, as the ground state did."}, "notes": ["The gradients are for atoms at rest. Vzz is the tensor's principal value of largest size. A coupling is the size of eQVzz/h, for the isotope's tabulated quadrupole moment Q (Stone, IAEA, INDC(NDS)-0833, 2021). A site's number counts its element's sites in the structure's order.", "Spin–orbit coupling is left out, which can move the gradients at and beside Ir. In our tests it moved some heavy elements' by next to nothing, and Bi's in Bi₂Se₃ by over half.", "The gradients are those of the magnetic state, whose order, uneven filling of the orbitals or slight distortion can give a site a gradient or an asymmetry that the structure's symmetry forbids. Where it makes a site's atoms differ, the largest is given. An NQR line leaves out the hyperfine field of that order, which would split it.", "The remaining notes are on the crystal's structure and ground state.", "r²SCAN puts the magnetic metals Cr, Fe and Co too low in energy beside many of their compounds, so one that has been made can seem unstable, most of all where that element is among its competing phases.", "r²SCAN can give a metal moments that are too large, or that the real one lacks, and can choose the wrong order."], "caution": "Some of these results are doubtful; see the notes after them.", "values": {"sites": {"Nb1": {"Vzz_1e21_V_per_m2": 6.03, "asymmetry": 0.0, "isotope": "93Nb", "quadrupole_coupling_size_MHz": 46.6, "highest_NQR_line_MHz": 7.77}, "Nb2": {"Vzz_1e21_V_per_m2": 6.18, "asymmetry": 0.0, "isotope": "93Nb", "quadrupole_coupling_size_MHz": 47.8, "highest_NQR_line_MHz": 7.97}, "Nb3": {"Vzz_1e21_V_per_m2": -6.49, "asymmetry": 0.2, "isotope": "93Nb", "quadrupole_coupling_size_MHz": 50.2, "highest_NQR_line_MHz": 8.35}, "Nb4": {"Vzz_1e21_V_per_m2": null}, "Nb5": {"Vzz_1e21_V_per_m2": -2.51, "asymmetry": 0.34, "isotope": "93Nb", "quadrupole_coupling_size_MHz": 19.4, "highest_NQR_line_MHz": 3.21}, "Fe": {"Vzz_1e21_V_per_m2": null}, "Ir": {"Vzz_1e21_V_per_m2": 2.47, "asymmetry": 0.0, "Vzz_axis": "along c", "isotope": "191Ir", "quadrupole_coupling_size_MHz": 48.8, "highest_NQR_line_MHz": 24.4}}}, "structure": {"cell": {"a": 6.497, "c": 6.539}, "sites": [["Nb", "1a", 0, 0, 0], ["Nb", "1c", 0.5, 0.5, 0], ["Nb", "2e", 0, 0.5, 0.5], ["Nb", "2f", 0, 0.5, 0], ["Nb", "8r", 0.2492, 0.2492, 0.2547], ["Fe", "1b", 0, 0, 0.5], ["Ir", "1d", 0.5, 0.5, 0.5]], "relaxed_in": "r²SCAN", "starting_structure": "a calculated one from the Alexandria database"}, "ground_state": {"method": "r²SCAN", "program": "dft", "energy_above_hull_meV_per_atom": 29, "magnetic_order": "ferromagnetic"}, "notes_on_the_results": {"notes": ["In 10²¹ V/m², Vzz comes out as −0.4 (asymmetry 0.06) at Nb4 and −0.04 (asymmetry 0.00) at Fe. That isn't given as a value, since it changes much with the k-points.", "At Ir, a coarser mesh of k-points changes the gradient by 6%.", "By Löwdin's projections in the DFT code, Ir's d orbitals hold 7.80 electrons, and dxy + dx²−y² − (dxz + dyz)/2 − dz² is +0.01, with z along the axis of Vzz. These counts move charge from anions to cations, so they compare only between sites with like neighbours, and to about 0.03 electron. A positive imbalance makes Vzz more positive, but uneven p orbitals, which aren't counted, often outweigh it.", "The gradient at Ir is less sure than the known error says.", "At Nb1, Nb2, Nb3 and Nb5, a coarser mesh of k-points may change the gradient by up to a quarter, or by 0.04 × 10²¹ V/m² where it is small."]}, "run_times": {"this_property": ["r²SCAN single point with electric field gradients (16 atoms, 686 k-points, spin-polarised): 40 s on 16 vCPUs (AMD EPYC).", "r²SCAN single point with electric field gradients on a coarser k-mesh as a check (16 atoms, 320 k-points, spin-polarised): 2.7 min on 4 vCPUs (Intel Xeon).", "r²SCAN single point (16 atoms, 768 k-points, spin-polarised): 2.1 min on 16 vCPUs (Intel Xeon).", "Together these used 55 vCPU-minutes."]}}